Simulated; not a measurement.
{"formula": "Mg4MnTe4Se", "space_group": "I-4", "property": "surface energy and band edges", "of": {"face": "(1 1 0)", "termination": "half a plane of Mn, with Te at 0.72 Å beneath it as cut"}, "method": {"name": "r²SCAN+rVV10 on a slab, with HSE06 for the band edges that are marked so", "program": "dft", "known_error": "Magnets with a gap are untested, and on ten faces of other crystals ionisation energies were on average 0.8 eV too low in r²SCAN and 0.4 eV off in HSE06, and up to 1.7 and 1.1 too low."}, "notes": ["The slab was started in the crystal's magnetic order, and no other was tried at the face.", "The band edges are the crystal's own, and leave out the face's states in the gap.", "The moments are sizes, for each element's outermost atoms, however deep those lie. Each is within a sphere whose radius is about 0.4 of its atom's shortest bond, so a change in that bond at the face changes the value by that alone.", "The cut leaves half of one plane on each side, and a face that ends in a whole plane can have very different values.", "The cut breaks 4.5 Mg–Te (2.78 Å) and 4.5 Mn–Te (2.73 Å) bonds per nm², for the two new faces together.", "The slab's atoms weren't shaken in DFT, so any distortion that orders the orbitals at the face may have been missed. In our tests with a U on six faces whose ions have a choice of orbitals, shaking lowered two surface energies, by 12 and 23%.", "The slab is bare and stoichiometric. A learned potential (PET-OMat) chose its cut and starting positions, from which r²SCAN+rVV10 relaxed it, with its middle held. A reconstruction may have been missed.", "The remaining notes are on the crystal's structure and ground state.", "Without a U, the gap in r²SCAN+rVV10 of a compound with moments on an open d shell can be several times too narrow.", "With spin–orbit coupling a gap in r²SCAN+rVV10 is usually too narrow, so it needn't be nearer the real one than the gap without.", "r²SCAN+rVV10 can choose the wrong magnetic order, or give one to a crystal that really has none."], "caution": "Some of these results are doubtful; see the notes after them.", "structure": {"cell": {"a": 9.968, "c": 6.315}, "sites": [["Mg", "8g", 0.0946, 0.3089, 0.4828], ["Mn", "2a", 0, 0, 0], ["Te", "8g", 0.0989, 0.7985, 0.7536], ["Se", "2c", 0, 0.5, 0.25]], "relaxed_in": "r²SCAN+rVV10", "starting_structure": "a calculated one, made by putting other elements into a structure from the Materials Project or the Crystallography Open Database and relaxing it with the learned potential PET-OMat", "slab": {"atoms": 60, "thickness_A": 21.1, "surface_cell": {"a": 6.31, "b": 14.1, "gamma": 90.0}}}, "values": {"surface_energy_J_per_m2": 0.74, "ionisation_energy_eV": 6.86, "electron_affinity_eV": 4.23, "ionisation_energy_hse06_eV": 7.23, "electron_affinity_hse06_eV": 4.03, "gap_at_face_eV": 1.13, "filled_surface_states_above_valence_top_eV": 1.5, "tensile_surface_stress_averaged_over_directions_N_per_m": 0.1, "outer_atoms_move_out_from_slab_middle_A": {"Mn": -2.6}, "moment_within_spheres_of_topmost_atoms_μB": {"Mn": 4.25}, "their_moment_within_spheres_in_the_crystal_μB": {"Mn": 4.4}}, "ground_state": {"method": "r²SCAN+rVV10", "program": "dft", "energy_above_hull_meV_per_atom": 21, "magnetic_order": "antiferromagnetic"}, "notes_on_the_results": {"notes": ["Relaxing forms new Mn–Se bonds of 2.72 Å.", "It moves Mn atoms by up to 2.9 Å, so the values are of a face that has rearranged, and may no longer end as it was cut.", "The values leave out spin–orbit coupling, which takes the crystal's gap from 2.63 to 2.44 eV, and can move both band edges.", "Another cut of this face gives 0.64 J/m², as the mean of its two sides.", "Another cut of this face gives 0.67 J/m², as the mean of its two sides.", "The remaining notes are on the crystal's structure and ground state.", "The ground state's band edges weren't searched for again with spin–orbit coupling, so its gap with that may be too wide."]}, "run_times": {"this_property": ["The learned potential PET-OMat, first guess at the structure, which DFT may not use (20 atoms): 7 s on 4 vCPUs (AMD EPYC).", "The learned potential PET-OMat, screening and relaxations of candidate slabs, 6 runs: from 11 s (at most 96 atoms) to 4.2 min (at most 96 atoms, 11 faces) on 16 vCPUs, summing to 13 min.", "r²SCAN+rVV10 relaxation in a fixed cell, 9 runs (spin-polarised, cell with vacuum): from 96 s (40 atoms, 6 k-points, 5 steps) to 9.1 min (120 atoms, 4 k-points, 5 steps) on 16 vCPUs (AMD EPYC), summing to 32 min.", "r²SCAN+rVV10 relaxation in a fixed cell (160 atoms, 2 k-points, spin-polarised, cell with vacuum, 4 steps): 3.6 min on 32 vCPUs (Intel Xeon).", "r²SCAN+rVV10 single point, 32 runs (spin-polarised): from 17 s (20 atoms, 32 k-points) to 12 min (60 atoms, 30 k-points, cell with vacuum) on 16 vCPUs (AMD EPYC), summing to 1.7 h.", "r²SCAN+rVV10 single point (120 atoms, 20 k-points, spin-polarised, cell with vacuum): 27 min on 32 vCPUs (Intel Xeon).", "r²SCAN+rVV10 single point with band energies, 4 runs (spin-polarised, cell with vacuum): from 4.3 min (60 atoms, 8 k-points, bands at 17 k-points) to 15 min (120 atoms, 4 k-points, bands at 14 k-points) on 16 vCPUs, summing to 37 min.", "r²SCAN+rVV10 single point with band energies (20 atoms, 16 k-points, bands at 1 k-point, spin-polarised): 31 s on 4 vCPUs (AMD EPYC).", "r²SCAN+rVV10 single point with band energies (160 atoms, 4 k-points, bands at 10 k-points, spin-polarised, cell with vacuum): 15 min on 32 vCPUs (Intel Xeon).", "HSE06 single point with band energies (20 atoms, 16 k-points, bands at 1 k-point, spin-polarised): 68 s on 32 vCPUs (AMD EPYC).", "HSE06 single point, 5 runs (spin-polarised, cell with vacuum): from 1.9 min (40 atoms, 2 k-points) to 7.8 min (40 atoms, 6 k-points) on 16 vCPUs (AMD EPYC), summing to 25 min.", "Together these used 80 vCPU-hours.", "These runs were for 7 cuts of its faces together."]}}